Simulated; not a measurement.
{"formula": "FeNi5Pt6", "space_group": "Cmmm", "property": "electric field gradients and quadrupole couplings", "method": {"name": "r²SCAN", "program": "our DFT code", "known_error": "These runs use our DFT code's usual PAW data, as the ground state did."}, "notes": ["The gradients are for atoms at rest. Vzz is the tensor's principal value of largest size. A coupling is the size of eQVzz/h, for the isotope's tabulated quadrupole moment Q (Stone, IAEA, INDC(NDS)-0833, 2021). A site's number counts its element's sites in the structure's order.", "Spin–orbit coupling is left out, which can move the gradients at and beside Pt. In our tests it moved some heavy elements' by next to nothing, and Bi's in Bi₂Se₃ by over half.", "The gradients are those of the magnetic state, whose order, uneven filling of the orbitals or slight distortion can give a site a gradient or an asymmetry that the structure's symmetry forbids. Where it makes a site's atoms differ, the largest is given. An NQR line leaves out the hyperfine field of that order, which would split it.", "The remaining notes are on the crystal's structure and ground state.", "r²SCAN can give a metal moments that are too large, or that the real one lacks, and can choose the wrong order."], "caution": "Some of these results are doubtful; see the notes after them.", "structure": {"cell": {"a": 3.832, "b": 11.5, "c": 7.216}, "sites": [["Fe", "2a", 0, 0, 0], ["Ni", "2d", 0, 0, 0.5], ["Ni", "4i", 0, 0.3338, 0], ["Ni", "4j", 0, 0.3368, 0.5], ["Pt", "4l", 0, 0.5, 0.2477], ["Pt", "8n", 0, 0.1674, 0.2503]], "relaxed_in": "r²SCAN", "starting_structure": "a calculated one from the Open Quantum Materials Database"}, "values": {"sites": {"Fe": {"Vzz_1e21_V_per_m2": -1.33, "asymmetry": 0.52}, "Ni1": {"Vzz_1e21_V_per_m2": 5.05, "asymmetry": 0.52, "isotope": "61Ni", "quadrupole_coupling_size_MHz": 19.8, "highest_NQR_line_MHz": 10.3}, "Ni2": {"Vzz_1e21_V_per_m2": 2.91, "asymmetry": 0.03, "isotope": "61Ni", "quadrupole_coupling_size_MHz": 11.4, "highest_NQR_line_MHz": 5.69}, "Ni3": {"Vzz_1e21_V_per_m2": -1.3, "asymmetry": 0.19, "isotope": "61Ni", "quadrupole_coupling_size_MHz": 5.08, "highest_NQR_line_MHz": 2.55}, "Pt1": {"Vzz_1e21_V_per_m2": 6.86, "asymmetry": 0.25, "Vzz_axis": "along c"}, "Pt2": {"Vzz_1e21_V_per_m2": 7.18, "asymmetry": 0.07, "Vzz_axis": "along c"}}}, "ground_state": {"method": "r²SCAN", "program": "our DFT code", "energy_above_hull_meV_per_atom": 0, "magnetic_order": "ferromagnetic"}, "notes_on_the_results": {"notes": ["By Löwdin's projections in our DFT code, Pt1's d orbitals hold 9.03 electrons, and dxy + dx²−y² − (dxz + dyz)/2 − dz² is −0.08, with z along the axis of Vzz; Pt2's d orbitals hold 9.04 electrons, and dxy + dx²−y² − (dxz + dyz)/2 − dz² is −0.09, with z along the axis of Vzz. These counts move charge from anions to cations, so they compare only between sites with like neighbours, and to about 0.03 electron. A positive imbalance makes Vzz more positive, but uneven p orbitals, which aren't counted, often outweigh it.", "The gradient at Pt1 and Pt2 is what is left of large parts that cancel.", "The gradient at Ni1, Ni2 and Ni3 is less sure than the known error says. In our repeats of gradients over 0.3 × 10²¹ V/m² that passed our other checks, our DFT code's and VASP's sizes differed by over a quarter at 17 of 48 sites of Ni, against 4% of the sites of most other elements.", "At Fe, Ni1, Ni2 and Ni3, a coarser mesh of k-points may change the gradient by up to a quarter, or by 0.04 × 10²¹ V/m² where it is small.", "We haven't compared a gradient at Pt1 and Pt2 with measurement, so the known error doesn't cover it."]}, "run_times": {"this_property": ["Our DFT code, r²SCAN single point with electric field gradients (12 atoms, 1,152 k-points, spin-polarised): 2.6 min on 16 vCPUs (Intel Xeon).", "Our DFT code, r²SCAN single point with electric field gradients on a coarser k-mesh as a check (12 atoms, 540 k-points, spin-polarised): 2.0 min on 4 vCPUs (Intel Xeon).", "Our DFT code, r²SCAN single point (12 atoms, 540 k-points, spin-polarised): 63 s on 16 vCPUs (AMD EPYC).", "Together these used 67 vCPU-minutes."]}}